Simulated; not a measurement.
{"formula": "KSi", "space_group": "P-43n", "property": "effective masses", "method": {"name": "r²SCAN without spin–orbit coupling or phonons, as the bare bands' conductivity masses, averaged over each edge's carriers at 300 K", "program": "The DFT code and BoltzTraP2 26.3.1", "known_error": "In our tests against HSE06 with spin–orbit coupling, r²SCAN's mean masses were 8% off for the electrons of 12 semiconductors and 13% off for the holes of nine, which were mostly too light."}, "notes": ["The distance to the next band is the least at one k-point, among the states within 0.1 eV of the edge.", "The remaining notes are on the crystal's structure and ground state.", "The gap in r²SCAN is typically 20 to 30% too narrow, by our tests."], "structure": {"cell": {"a": 12.621}, "sites": [["K", "8e", 0.1663, 0.1663, 0.1663], ["K", "24i", 0.0658, 0.1407, 0.6634], ["Si", "8e", 0.4324, 0.4324, 0.4324], ["Si", "24i", 0.0623, 0.4269, 0.6831]], "relaxed_in": "r²SCAN", "starting_structure": "a measured one from the Crystallography Open Database"}, "values": {"electron_mass_mₑ": 0.91, "electron_density_of_states_mass_mₑ": 2.6, "effective_density_of_conduction_states_at_300_K_per_cm3": 1e+20, "conduction_bottom_at": "X", "distance_to_the_next_conduction_band_eV": 0.0, "hole_mass_mₑ": 1.3, "hole_density_of_states_mass_mₑ": 6.1, "effective_density_of_valence_states_at_300_K_per_cm3": 3.8e+20, "valence_top_at": "M", "distance_to_the_next_valence_band_eV": 0.0}, "ground_state": {"method": "r²SCAN", "program": "dft", "energy_above_hull_meV_per_atom": 0, "magnetic_order": "none"}, "notes_on_the_results": {"notes": ["Two bands meet at the conduction bottom, to within 5 meV.", "The valence band comes within 0.02 eV of its top at X too."]}, "run_times": {"this_property": ["r²SCAN single point with band energies, 7 runs (64 atoms, 2×2×2 k-mesh): from 15 s (bands at 1 k-point) to 14 min (bands at 320 k-points) on 16 vCPUs (AMD EPYC), summing to 43 min.", "BoltzTraP2, band interpolation and Boltzmann transport (64 atoms, 14 bands, 334 irreducible k-points): 6 s on 4 vCPUs (Intel Xeon).", "Together these used 11 vCPU-hours."]}}